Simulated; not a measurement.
{"material": "amorphous Zr₀.₈Ti₀.₂O₂ on GaN", "family": "amorphous insulators on GaN and silicon carbide", "design": {"channel": "GaN", "host": "Zr", "guest": "Ti", "share": 0.2, "nitrogen": 0}, "what": "one cell of amorphous Zr₀.₈Ti₀.₂O₂", "formula": "Ti7Zr28O70", "method": "Quenched from the melt with the learned potential PET-MAD, which also gave the vibrations, and relaxed with its cell in r²SCAN (our DFT code). The gap with vibrations is from one snapshot, so its difference from the gap at rest is noisy. A gap is at Γ. It passes over one filled level for every 20 anions, and up to as many empty ones that are spread over fewer than ten atoms. The optical permittivity is from r²SCAN in VASP.", "check_against_measurements": {"summary": "Barriers for holes were compared with 18 photoemission values from three groups, mostly of simple oxides on GaN. A change of insulator within one group's values was 0.63 eV off, against 1.03 eV for predicting no change, but among the metal oxides alone it was hardly better than predicting no change. Barriers for electrons failed the same check (1.6 eV off, no better than no change), and oxynitrides, the interface's own dipole and the other properties are unchecked.", "properties": {"barrier for holes": {"bar": "missed, with an error in a change of 0.63 eV, where 0.5 was allowed and predicting no change gives 1.03", "least_change_taken_as_resolved": "0.65 eV"}}, "failed": {"barrier for electrons": "an error in a change of 1.63 eV, against a bar of 0.50 and 1.60 for predicting no change"}}, "known_limit": "Against 12 measured cases on GaN and SiC, ten of this method's conduction edges were within about 0.8 eV, as often high as low. MgO's was about 3 eV too low, and that of an oxide of Al and Ti 1.5 eV too high. So a change in the barrier for electrons between insulators was no better than predicting none.", "caveats": ["By our own rule, a cell is partly crystallised if its cations' strongest Bragg peak is over half a perfect crystal's. Glassy ones have 0.15 to 0.4 of it, and some lie between.", "The hybrid's gaps of these glasses can miss those of real films by about 2 eV either way. Silica's is 9.9 eV against a measured 8.9 (Afanas'ev and Stesmans, 2000), and MgO's barriers on GaN are 2.3 eV for holes and 0.1 for electrons, against a measured 1.2 and 2.8 (Supardan and colleagues, 2019)."], "quench_ps": 14.4, "partly_crystallised": false, "density_g_cm3": 4.871, "optical_permittivity_zz": 4.564, "gap_ev": {"r2scan": 3.825, "hse06": 5.021, "dielectric_dependent_pbe0": 5.485, "dielectric_dependent_pbe0_with_vibrations": 5.33}, "cations": {"Ti": {"anions_around": 5.286, "median_bond_angstrom": 1.954}, "Zr": {"anions_around": 6.571, "median_bond_angstrom": 2.135}}, "largest_force_left_ev_angstrom": 0.041, "structure_from_learned_potential": {"lattice_angstrom": [[11.099, 0.0, 0.0], [0.0, 11.099, 0.0], [0.0, 0.0, 11.099]], "sites_fractional": [["O", 0.7135, 0.1898, 0.4237], ["O", 0.7443, 0.832, 0.2369], ["O", 0.5655, 0.9111, 0.0593], ["O", 0.0742, 0.8864, 0.0605], ["O", 0.47, 0.4021, 0.8368], ["O", 0.1807, 0.2319, 0.8216], ["O", 0.5849, 0.6017, 0.3716], ["Zr", 0.514, 0.0037, 0.5645], ["Zr", 0.8451, 0.812, 0.5734], ["O", 0.2727, 0.0079, 0.8498], ["Zr", 0.726, 0.2791, 0.5883], ["O", 0.5652, 0.3634, 0.5858], ["O", 0.9434, 0.0957, 0.8515], ["Zr", 0.451, 0.4652, 0.6711], ["Zr", 0.2028, 0.8745, 0.1855], ["O", 0.6778, 0.7711, 0.5406], ["Zr", 0.5566, 0.1768, 0.3224], ["O", 0.0307, 0.8047, 0.5509], ["O", 0.1538, 0.5772, 0.8164], ["O", 0.4608, 0.1355, 0.7653], ["Zr", 0.4521, 0.767, 0.0852], ["Zr", 0.2895, 0.138, 0.7119], ["Zr", 0.7766, 0.0577, 0.7724], ["O", 0.6724, 0.0964, 0.2046], ["O", 0.2458, 0.7625, 0.4309], ["O", 0.4411, 0.7851, 0.8976], ["Zr", 0.2641, 0.1642, 0.3878], ["O", 0.9424, 0.6874, 0.0388], ["O", 0.275, 0.0235, 0.2563], ["O", 0.1026, 0.4855, 0.0451], ["Ti", 0.6955, 0.4827, 0.3596], ["O", 0.8791, 0.0238, 0.1686], ["O", 0.6753, 0.0718, 0.9319], ["O", 0.9182, 0.6497, 0.713], ["Zr", 0.8269, 0.3691, 0.8861], ["O", 0.1793, 0.5581, 0.327], ["Ti", 0.5509, 0.7562, 0.7762], ["O", 0.3259, 0.0006, 0.5924], ["O", 0.5847, 0.9836, 0.3954], ["Ti", 0.7119, 0.9872, 0.0738], ["O", 0.353, 0.5576, 0.5062], ["O", 0.462, 0.8221, 0.5204], ["O", 0.0927, 0.5828, 0.567], ["Zr", 0.1989, 0.4059, 0.1999], ["Zr", 0.0546, 0.6796, 0.3975], ["Zr", 0.6224, 0.8032, 0.3703], ["Ti", 0.8086, 0.0665, 0.3357], ["O", 0.5923, 0.3653, 0.3028], ["O", 0.1074, 0.0409, 0.693], ["O", 0.4011, 0.2106, 0.2349], ["Zr", 0.0862, 0.9895, 0.8977], ["O", 0.9258, 0.1739, 0.3303], ["Zr", 0.1698, 0.4079, 0.8941], ["Zr", 0.1572, 0.9331, 0.5508], ["O", 0.0149, 0.3891, 0.2307], ["O", 0.7054, 0.2545, 0.7938], ["O", 0.236, 0.7794, 0.6744], ["O", 0.8157, 0.8743, 0.9976], ["O", 0.2685, 0.3271, 0.0374], ["O", 0.8317, 0.5326, 0.9434], ["O", 0.2567, 0.3501, 0.3817], ["O", 0.8094, 0.4311, 0.6981], ["Zr", 0.448, 0.98, 0.9033], ["Ti", 0.3471, 0.7228, 0.5684], ["O", 0.1652, 0.2221, 0.2254], ["O", 0.0556, 0.8367, 0.2927], ["O", 0.6598, 0.0928, 0.6309], ["O", 0.5491, 0.6202, 0.0636], ["O", 0.5466, 0.9189, 0.7456], ["O", 0.4394, 0.1538, 0.468], ["Ti", 0.9086, 0.5109, 0.5921], ["Zr", 0.549, 0.2527, 0.8905], ["O", 0.2866, 0.7144, 0.1619], ["O", 0.946, 0.6418, 0.253], ["O", 0.8931, 0.3124, 0.0496], ["O", 0.037, 0.8133, 0.8304], ["O", 0.1288, 0.0513, 0.4314], ["O", 0.797, 0.4224, 0.4757], ["Zr", 0.2924, 0.1388, 0.1005], ["O", 0.3325, 0.9351, 0.0556], ["O", 0.8407, 0.9451, 0.4463], ["Zr", 0.9871, 0.2003, 0.1634], ["O", 0.871, 0.1705, 0.6445], ["Zr", 0.8593, 0.7265, 0.8817], ["O", 0.1963, 0.2297, 0.5735], ["O", 0.6831, 0.7001, 0.8375], ["O", 0.113, 0.1113, 0.04], ["O", 0.3877, 0.4884, 0.206], ["O", 0.4479, 0.1423, 0.9985], ["Zr", 0.9173, 0.8186, 0.1625], ["Zr", 0.0328, 0.2233, 0.6937], ["Zr", 0.9274, 0.5129, 0.1195], ["Zr", 0.1915, 0.4262, 0.5299], ["O", 0.8203, 0.8858, 0.7388], ["Ti", 0.094, 0.6914, 0.7242], ["O", 0.016, 0.374, 0.5772], ["O", 0.4638, 0.6455, 0.6882], ["O", 0.745, 0.5042, 0.2015], ["O", 0.8815, 0.6402, 0.4802], ["O", 0.2806, 0.4112, 0.6889], ["Zr", 0.569, 0.4625, 0.134], ["O", 0.4706, 0.7714, 0.2713], ["Zr", 0.3612, 0.623, 0.3207], ["O", 0.639, 0.3517, 0.0141], ["O", 0.0017, 0.3588, 0.8267]]}, "structure_after_r2scan": {"lattice_angstrom": [[11.378, 0.262, 0.081], [0.262, 10.915, 0.168], [0.081, 0.168, 11.015]], "sites_fractional": [["O", 0.7105, 0.1917, 0.4203], ["O", 0.7305, 0.8488, 0.2219], ["O", 0.5497, 0.9116, 0.0648], ["O", 0.0697, 0.877, 0.0573], ["O", 0.5018, 0.3999, 0.806], ["O", 0.1815, 0.2436, 0.8131], ["O", 0.6369, 0.6122, 0.4099], ["Zr", 0.5236, 0.0007, 0.5672], ["Zr", 0.8414, 0.8219, 0.5694], ["O", 0.2785, 0.0172, 0.8402], ["Zr", 0.7376, 0.2612, 0.5874], ["O", 0.6015, 0.3874, 0.5449], ["O", 0.9515, 0.0878, 0.8617], ["Zr", 0.4705, 0.459, 0.6408], ["Zr", 0.1918, 0.8923, 0.1892], ["O", 0.6694, 0.8219, 0.5443], ["Zr", 0.5516, 0.1818, 0.3229], ["O", 0.0298, 0.8122, 0.5606], ["O", 0.1702, 0.5539, 0.7944], ["O", 0.4653, 0.1363, 0.7563], ["Zr", 0.444, 0.7668, 0.0901], ["Zr", 0.2973, 0.1557, 0.6995], ["Zr", 0.7873, 0.0512, 0.793], ["O", 0.6732, 0.102, 0.1979], ["O", 0.2418, 0.767, 0.428], ["O", 0.4353, 0.7813, 0.9025], ["Zr", 0.2687, 0.1581, 0.3908], ["O", 0.9292, 0.6905, 0.0418], ["O", 0.2912, 0.0201, 0.2598], ["O", 0.0852, 0.4955, 0.0509], ["Ti", 0.6917, 0.4639, 0.3827], ["O", 0.8898, 0.0295, 0.1724], ["O", 0.6548, 0.0619, 0.925], ["O", 0.9319, 0.6384, 0.7279], ["Zr", 0.8145, 0.3713, 0.9005], ["O", 0.1658, 0.5669, 0.3146], ["Ti", 0.5414, 0.7441, 0.7814], ["O", 0.3253, 0.0126, 0.5792], ["O", 0.5762, 0.9897, 0.3871], ["Ti", 0.6938, 0.974, 0.0851], ["O", 0.3559, 0.5567, 0.4996], ["O", 0.4575, 0.8241, 0.5077], ["O", 0.1048, 0.5865, 0.5596], ["Zr", 0.1875, 0.4083, 0.2008], ["Zr", 0.0472, 0.686, 0.4025], ["Zr", 0.6142, 0.8029, 0.3696], ["Ti", 0.8113, 0.0726, 0.3259], ["O", 0.5746, 0.3716, 0.3049], ["O", 0.1109, 0.0402, 0.6985], ["O", 0.3991, 0.2114, 0.2359], ["Zr", 0.1, 0.9802, 0.899], ["O", 0.9221, 0.1802, 0.3343], ["Zr", 0.1439, 0.4079, 0.9043], ["Zr", 0.1598, 0.9352, 0.5559], ["O", 0.0112, 0.3895, 0.2369], ["O", 0.7191, 0.2454, 0.7969], ["O", 0.2391, 0.7775, 0.6707], ["O", 0.8113, 0.8889, 0.9921], ["O", 0.2531, 0.3294, 0.0386], ["O", 0.8204, 0.537, 0.9544], ["O", 0.2524, 0.3538, 0.3815], ["O", 0.8012, 0.4355, 0.7051], ["Zr", 0.444, 0.9826, 0.8987], ["Ti", 0.3493, 0.7242, 0.5609], ["O", 0.1662, 0.2209, 0.2318], ["O", 0.0504, 0.8403, 0.2905], ["O", 0.6699, 0.0833, 0.638], ["O", 0.5519, 0.6232, 0.0596], ["O", 0.5298, 0.9069, 0.7406], ["O", 0.4458, 0.166, 0.4755], ["Ti", 0.9018, 0.5053, 0.6015], ["Zr", 0.5567, 0.2438, 0.8848], ["O", 0.2801, 0.7318, 0.165], ["O", 0.9317, 0.651, 0.2628], ["O", 0.8876, 0.3124, 0.0625], ["O", 0.05, 0.8064, 0.8296], ["O", 0.1335, 0.0438, 0.4205], ["O", 0.8205, 0.4128, 0.4762], ["Zr", 0.2961, 0.1408, 0.1024], ["O", 0.3245, 0.941, 0.051], ["O", 0.8465, 0.9436, 0.4296], ["Zr", 0.9915, 0.1988, 0.17], ["O", 0.8806, 0.1584, 0.6446], ["Zr", 0.8539, 0.7255, 0.8799], ["O", 0.1789, 0.2245, 0.5647], ["O", 0.684, 0.7048, 0.831], ["O", 0.1226, 0.0972, 0.053], ["O", 0.3832, 0.4942, 0.1967], ["O", 0.4405, 0.1494, 0.991], ["Zr", 0.917, 0.8257, 0.161], ["Zr", 0.0305, 0.2179, 0.7055], ["Zr", 0.9113, 0.5171, 0.134], ["Zr", 0.1965, 0.4182, 0.5376], ["O", 0.8287, 0.8802, 0.7418], ["Ti", 0.0962, 0.6879, 0.719], ["O", 0.0223, 0.3825, 0.6019], ["O", 0.4649, 0.6406, 0.681], ["O", 0.7377, 0.4925, 0.2127], ["O", 0.8805, 0.6524, 0.4969], ["O", 0.3274, 0.3589, 0.6506], ["Zr", 0.5732, 0.4624, 0.1354], ["O", 0.4762, 0.7394, 0.2757], ["Zr", 0.3367, 0.6195, 0.3145], ["O", 0.6366, 0.3478, 0.0096], ["O", 0.9861, 0.3491, 0.843]]}, "run_times": ["r²SCAN and HSE06 on the channel's crystal in our DFT code (4 atoms): 11 s on 16 vCPUs (Intel Xeon).", "melt, quench and vibrations of the glass with PET-MAD, 6 runs (105 atoms): 2,358 to 2,592 s each on 4 vCPUs (AMD EPYC).", "r²SCAN relaxation of the glass in our DFT code, 6 runs (105 atoms): 241 to 847 s each on 16 vCPUs (AMD EPYC, Intel Xeon).", "levels of the glass in our DFT code, once with HSE06 and twice with dielectric-dependent PBE0, 6 runs (105 atoms): 270 to 961 s each on 16 vCPUs (AMD EPYC, Intel Xeon).", "melt and quench of the insulator on the channel with PET-MAD, 10 runs (282 atoms): 714 to 2,606 s each on 16 vCPUs (AMD EPYC, Intel Xeon).", "r²SCAN relaxation of the stack in our DFT code, 10 runs (372 atoms): 401 to 894 s each on 16 vCPUs (AMD EPYC, Intel Xeon)."]}